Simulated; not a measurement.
{"property": "adsorption energy", "adsorbate": "AcOH", "adsorbate_name": "acetic acid", "adsorbate_formula": "C2H4O2", "surface": "bare Ru(0001)", "series": ["Adsorption of the carboxylic acids, RCOOH, on bare Ru(0001), changing the group R", "Adsorption of AcOH on the close-packed faces of bare metals, changing the metal", "Adsorption of AcOH on the metals, nitrides and oxides that meet in selective deposition, changing the surface", "Adsorption of AcOH on Ru(0001), changing how the surface is ended"], "definition": "The energy of the slab with one adsorbate, less those of the relaxed clean slab and the free adsorbate, so that a negative one means binding. It has no zero-point, thermal or spin–orbit term.", "method": "Plane-wave PAW DFT, with a dipole correction and Gaussian smearing of 0.2 eV, extrapolated to none. r²SCAN+rVV10 relaxed the slabs at a cutoff of 570 eV with a shifted 2×2 mesh, and their energies are single points with a shifted 3×3 mesh. rev-vdW-DF2 and vdW-DF2 each relaxed the lowest structure and its references again, with no search of its own (so a looser form may be lower in it) and with the slab scaled to its own lattice, at 510 eV (570 for vdW-DF2). The free adsorbate is in a box, at Γ with 0.01 eV of smearing. The DFT code's cutoffs are the middle of a smooth edge, and its single points have its search for lower electronic states. The slab's runs have no spin.", "slab": "The slab was cut from the bulk crystal, with 4 atomic layers. The lowest 2 are held at the bulk's places. Its cell has 64 Ru, and one adsorbate on one side, which is 0.99 per nm².", "search": "The learned potential PET-MAD with D3 and another learned potential proposed poses from 240 starts and 68 further moves. DFT took a few steps in 10 trials, and went on to relax 3. The search was for the whole molecule, and didn't look for its reactions, whose products may lie much lower. Starts were put in contact, so a barrier may lie between the gas and a structure here.", "known_errors": "Against 16 measured energies of NH₃ and small organic molecules on Cu, Ag, Au and Pt, r²SCAN+rVV10 failed our check. It missed them by 0.22 eV on average (31% of their mean), always binding too strongly, and changes between like cases by 0.22 eV (42%). The other methods' errors in the energies were 11% in rev-vdW-DF2, 34% in vdW-DF2 and 55% in RPBE (4 cases). Against the RPA on its own structures, on Cu, Ru, Mo and TiN, r²SCAN+rVV10 bound molecules more strongly by 0.42 eV on average (44%, in 38 cases), and atoms and radicals by 0.45 eV (12%, in 17). rev-vdW-DF2 did so by 21% and 13%. In 70 random cases, two searches that were at least as thorough as this one differed by over 0.05 eV in five (by up to 1.2 eV, or about 50%), and in a sixth only one of them found a minimum with the molecule whole. So a lower structure is missed in a few per cent or more. In 25 cases, 1.3 to 2 times the area moved the energy by 0.02 eV on average (1%), and 0.19 at most. On ten metallic faces two more held layers moved CO's and O's energies by 0.06 eV on average (2%), and by 0.13 at most.", "adsorption_energy_eV": {"r²SCAN+rVV10": -1.11, "rev-vdW-DF2": -0.94, "vdW-DF2": -0.67}, "agreement": "The 3 functionals agree on the sign. They span 0.44 eV, or 40% of r²SCAN+rVV10's value.", "log10_of_the_desorption_rate_per_s": {"about": "Only an estimate, which takes the binding energy for the barrier. Its prefactor of 1e16 per second is assumed, and could be off by two or three powers of ten. Each 0.1 eV of error in the energy is about another, and r²SCAN+rVV10 mostly binds too strongly, so the true rate is probably higher, and may lie outside the range. A reaction may come first.", "150 °C": {"r²SCAN+rVV10": 3, "range_over_the_functionals": [3, 8]}, "300 °C": {"r²SCAN+rVV10": 6, "range_over_the_functionals": [6, 10]}}, "in_r²SCAN+rVV10": {"geometry": {"about": "A bond here is a distance within 0.4 Å of the sum of two covalent radii, or 0.3 Å with H.", "binding": "1 of its O is bonded to 1 Ru of the surface.", "bonds_to_the_surface": {"adsorbate O (which had bonds to 1 C) to surface Ru": {"ang": [2.15], "bond_index_ICOBI": [0.27]}}, "height_of_its_lowest_O_over_the_outermost_Ru_ang": 2.17, "its_most_changed_bonds_free_and_adsorbed_ang": {"C–O": [[1.356, 1.308], [1.203, 1.236]], "O–H": [[0.968, 1.006]], "C–C": [[1.496, 1.488]]}, "largest_move_in_the_slab_but_for_H_ang": {"Ru": 0.05}, "shortest_distance_to_its_periodic_images_ang": 8.45}, "parts_of_the_energy_eV": {"straining_the_slab": 0.05, "straining_the_adsorbate": 0.13, "joining_the_two_in_those_shapes": -1.29}, "rVV10's_term_within_the_whole_eV": -0.3, "bader_charges_e": {"net_on_the_adsorbate's_atoms": -0.04, "at_its_closest_bonds_before_and_after": {"adsorbate O (which had bonds to 1 C)": [-1.23, -1.23], "surface Ru": [-0.06, 0.15]}}, "dipole_of_the_free_adsorbate_debye": 1.77, "work_function_clean_and_covered_eV": [5.15, 4.14], "d_band_centre_of_the_clean_site_from_the_fermi_level_eV": {"Ru": -1.59}, "other_relaxed_structures": [{"binding": "1 of its C is bonded to 1 Ru of the surface; 2 of its O are each bonded to 1 Ru of the surface.", "closest_bonds": ["adsorbate C (which had bonds to 1 C and 2 O) to surface Ru, 2.13 Å", "adsorbate O (which had bonds to 1 C) to surface Ru, 2.06 Å"], "energy_from_the_same_zero_eV": -0.96}], "structure": {"about": "In Å, from the slab's nearest atom, with z along the outward normal.", "cell_ang": [[10.788, 0.0, 0.0], [-5.394, 9.343, 0.0], [0.0, 0.0, 27.0]], "adsorbate": ["C -0.10 -0.02 4.48", "C 0.36 0.22 3.09", "O -0.30 -0.17 2.12", "O 1.49 0.87 3.00", "H 0.72 -0.41 5.09", "H -0.95 -0.71 4.48", "H -0.40 0.93 4.92", "H 1.73 1.00 2.03"], "nearest_atoms_of_the_slab": ["Ru 0.00 0.00 0.00", "Ru 1.36 2.37 -0.06", "Ru 2.73 0.00 -0.06", "Ru -2.72 0.01 -0.06", "Ru -1.35 -2.37 -0.06", "Ru 4.04 2.33 -0.05", "Ru -1.36 2.36 -0.06", "Ru 1.36 -2.36 -0.06", "Ru 1.35 0.78 -2.10", "Ru 2.69 4.67 -0.05"]}}, "as_the_other_functionals_relaxed_it": {"rev-vdW-DF2": {"lattice_longer_by_percent": 0.5, "bond_from_its_O_to_Ru_ang": 2.15}, "vdW-DF2": {"lattice_longer_by_percent": 3.6, "bond_from_its_O_to_Ru_ang": 2.26}}, "orbital_levels_from_the_vacuum_eV": {"about": "An empty level within 1.2 eV of the vacuum is left out.", "r²SCAN+rVV10": {"free_adsorbate": {"highest_filled": -6.82}}}, "runs_below": "They are those on the slab with its adsorbate, and any that ran out of memory. The references' had like inputs, and are left out with their warnings. The first steps were stopped after six on purpose, which the DFT code can call a failure.", "run_times": ["relaxations with a learned potential, and not DFT, 2 runs (72 atoms): 4 to 39 s each on one shared H100.", "anneals by molecular dynamics, and relaxations with a learned potential, and not DFT (72 atoms): 33 s on one shared H100.", "search for poses with the learned potential PET-MAD-S 1.6.0 and D3 (72 atoms): 683 s on 16 vCPUs (Intel Xeon).", "r²SCAN+rVV10 first steps from several poses in the DFT code, 3 runs (72 atoms): 379 to 632 s each on 8 vCPUs (AMD EPYC).", "r²SCAN+rVV10 relaxation, 3 runs (72 atoms): 163 to 367 s each on 8 vCPUs (AMD EPYC).", "r²SCAN+rVV10 single point, 2 runs (72 atoms): 537 to 896 s each on 8 vCPUs (Intel Xeon).", "rev-vdW-DF2 relaxation (72 atoms): 326 s on 8 vCPUs (AMD EPYC).", "rev-vdW-DF2 single point (72 atoms): 78 s on 8 vCPUs (AMD EPYC).", "vdW-DF2 relaxation (72 atoms): 391 s on 8 vCPUs (Intel Xeon).", "vdW-DF2 single point (72 atoms): 80 s on 8 vCPUs (AMD EPYC)."]}